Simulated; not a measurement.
{"formula": "Sr3P6O6N8", "space_group": "P-3", "property": "core-level binding energy in X-ray photoemission", "of": {"line": "N 1s"}, "method": {"name": "HSE06 without the valence electrons' spin–orbit coupling, with a core electron taken out of one atom in a supercell of 69 atoms, and the valence electrons relaxed (ΔSCF)", "program": "dft", "known_error": "In our tests without moments, this calculation in HSE06 missed 25 measured lines of B to Ti by 0.45 eV on average, mostly on the low side."}, "notes": ["The hole leaves the supercell charged. The DFT code adds 0.63 eV for its periodic images, with the electrons' permittivity of 3.3 to 3.6 that it gives in r²SCAN.", "Counted from the valence band's top, an energy tells as much of that top as of the atom's charge, and a spectrum that is counted from the Fermi level would lie higher.", "The sites of N are numbered as the structure lists them, and a value without a site is the mean over its atoms.", "The energies are the calculation's own, with no measured line to set their scale. In the supercell, the DFT code's search for a lower state of the electrons was off. Satellites, vibrations and surfaces are left out.", "The remaining notes are on the crystal's structure and ground state.", "The gap in r²SCAN is typically 20 to 30% too narrow, by our tests."], "structure": {"cell": {"a": 7.312, "c": 6.031}, "sites": [["Sr", "1a", 0, 0, 0], ["Sr", "2d", "1/3", "2/3", 0.1158], ["P", "6g", 0.176, 0.3982, 0.6104], ["O", "6g", 0.0739, 0.3641, 0.8387], ["N", "2d", "1/3", "2/3", 0.58], ["N", "6g", 0.0275, 0.3302, 0.3942]], "relaxed_in": "r²SCAN", "starting_structure": "a measured one from the Crystallography Open Database"}, "values": {"binding_energy_from_the_valence_band_top_eV": 395.41, "binding_energy_from_the_valence_band_top_by_site_eV": {"N1": 396.41, "N2": 395.08}, "counted_from": "the valence band's top"}, "ground_state": {"method": "r²SCAN", "program": "dft", "energy_above_hull_meV_per_atom": 0, "magnetic_order": "none"}, "notes_on_the_results": {"notes": ["The same calculation in plain r²SCAN gives a mean of 396.51 eV. Part of that difference is the core's own, and alike in all of the element's crystals."]}, "run_times": {"this_property": ["HSE06 single point (23 atoms, 3×3×3 k-mesh): 14 s on 16 vCPUs (AMD EPYC).", "r²SCAN DFPT permittivity and Born charges with their ground state (23 atoms, 4×4×4 k-mesh, 4×4×4 k-mesh for the density and further k-points of its own for the field's response): 11 s on 16 vCPUs (AMD EPYC).", "pydefect, image-charge correction: 2 s on 4 vCPUs (Intel Xeon).", "HSE06 ΔSCF core-level binding energy from a ground state and a spin-polarised core-hole run (69 atoms, 9 k-points): 12 min on 16 vCPUs (AMD EPYC).", "HSE06 ΔSCF core-level binding energy from a ground state and a spin-polarised core-hole run (69 atoms, 9 k-points): 13 min on 32 vCPUs (Intel Xeon).", "r²SCAN single point (23 atoms, 3×3×3 k-mesh): 7 s on 4 vCPUs (AMD EPYC).", "r²SCAN ΔSCF core-level binding energy from a ground state and a spin-polarised core-hole run, 2 runs (69 atoms, 9 k-points): 48 to 49 s each on 16 vCPUs (AMD EPYC).", "Together these used 11 vCPU-hours."]}}